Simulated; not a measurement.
{"formula": "Ba6PSe2I3", "space_group": "C2/m", "property": "electric field gradients and quadrupole couplings", "method": {"name": "r²SCAN+rVV10", "program": "dft", "known_error": "In our tests on 74 crystals, 83 quadrupole couplings of various elements lay typically 10% from the measured ones, and within 25% four times in five, though small ones can be far off."}, "notes": ["The gradients are for atoms at rest. Vzz is the tensor's principal value of largest size. A coupling is the size of eQVzz/h, for the isotope's tabulated quadrupole moment Q (Stone, IAEA, INDC(NDS)-0833, 2021). A site's number counts its element's sites in the structure's order.", "Spin–orbit coupling is left out, which can move the gradients at and beside I. In our tests it moved some heavy elements' by next to nothing, and Bi's in Bi₂Se₃ by over half."], "caution": "Some of these results are doubtful; see the notes after them.", "values": {"sites": {"Ba1": {"Vzz_1e21_V_per_m2": -3.43, "asymmetry": 0.22, "isotope": "137Ba", "quadrupole_coupling_size_MHz": 19.6, "highest_NQR_line_MHz": 9.87}, "Ba2": {"Vzz_1e21_V_per_m2": -3.46, "asymmetry": 0.23, "isotope": "137Ba", "quadrupole_coupling_size_MHz": 19.8, "highest_NQR_line_MHz": 9.97}, "P": {"Vzz_1e21_V_per_m2": 0.8, "asymmetry": 0.08}, "Se": {"Vzz_1e21_V_per_m2": 1.55, "asymmetry": 0.04}, "I1": {"Vzz_1e21_V_per_m2": 1.3, "asymmetry": 0.31, "Vzz_axis": "at 63° to its shortest bond (to Ba)", "isotope": "127I", "quadrupole_coupling_size_MHz": 21.6, "highest_NQR_line_MHz": 6.35}, "I2": {"Vzz_1e21_V_per_m2": 1.11, "asymmetry": 0.34, "Vzz_axis": "at 60° to its shortest bond (to Ba)", "isotope": "127I", "quadrupole_coupling_size_MHz": 18.5, "highest_NQR_line_MHz": 5.42}}}, "structure": {"cell": {"a": 8.179, "b": 14.155, "c": 8.502, "beta": 108.67}, "sites": [["Ba", "4i", 0.253, 0, 0.786], ["Ba", "8j", 0.2329, 0.1623, 0.2122], ["P", "2a", 0, 0, 0], ["Se", "4g", 0, 0.3337, 0], ["I", "2d", 0, 0.5, 0.5], ["I", "4h", 0, 0.1694, 0.5]], "relaxed_in": "r²SCAN+rVV10", "starting_structure": "a calculated one from the Alexandria database"}, "ground_state": {"method": "r²SCAN+rVV10", "program": "dft", "energy_above_hull_meV_per_atom": 0, "magnetic_order": "none"}, "notes_on_the_results": {"notes": ["At I1, a coarser mesh of k-points changes the gradient by 6%.", "At I2, a coarser mesh of k-points changes the gradient by 7%.", "By Löwdin's projections, I1's p orbital along the axis of Vzz holds 1.75 electrons, and the two across it 1.76 each on average; I2's p orbital along the axis of Vzz holds 1.74 electrons, and the two across it 1.77 each on average. These counts move charge from anions to cations, so they compare only between sites with like neighbours, and to about 0.03 electron. In our tests an imbalance of under 0.2 electron followed the gradient poorly.", "At Ba1, Ba2, P and Se, a coarser mesh of k-points may change the gradient by up to a quarter, or by 0.04 × 10²¹ V/m² where it is small."]}, "run_times": {"this_property": ["r²SCAN+rVV10 single point with electric field gradients, 2 runs (12 atoms): 25 s (192 k-points) and 49 s (448 k-points) on 16 vCPUs (Intel Xeon).", "r²SCAN+rVV10 single point (12 atoms, 192 k-points): 39 s on 16 vCPUs (Intel Xeon).", "Together these used 30 vCPU-minutes."]}}